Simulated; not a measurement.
{"material": "amorphous SiO₂/largely crystalline HfO₂ with an oxide layer of 50% Gd and 50% Yb", "family": "dipole layers between amorphous silica and largely crystalline hafnia", "design": {"dopant": "Gd", "codopant": "Yb", "share": 50}, "added_cations_1e14_per_cm2": {"Gd": 3.63, "Yb": 3.63}, "method": "Learned potentials made this structure. NEP89 quenched the two films, and PET-MAD relaxed them, and then, with every mass set to 25 u, melted the middle of the stack at 5000 K, held it at 3200 K for 4.5 ps, cooled it to 1400 K in 9 ps and then to 100 K, and relaxed it. r²SCAN in VASP at 420 eV (PAW, Γ point, dipole correction) then relaxed it for up to 12 steps, towards 0.12 eV/Å. Atoms tagged 0 stayed where the potentials put them, and those tagged 2 moved as one body. A threshold shift is the vacuum step of a blank, which is the same stack with a layer of HfO₂, less this stack's. The learned potential is poor for open 4f shells, so it melted Y in place of Gd, and only the DFT relaxation tells the two apart. There Gd is trivalent, with its 4f electrons held in the core, so their levels are left out of the gap. The learned potential is poor for open 4f shells, so it melted Lu in place of Yb, and only the DFT relaxation tells the two apart. There Yb is trivalent, with its 4f electrons held in the core, so their levels are left out of the gap. Our DFT code has no PAW file of Eu, Gd or Yb with 4f in the core, so VASP calculated these cells. The undoped ones are our DFT code's.", "check_against_measurements": "This method missed its check: for six elements, differences between mean shifts were 0.32 V off, where 0.25 was allowed and predicting no change gives 0.44. That supports a large change's direction, and not its size. The other quantities are unchecked. Measured with Gd alone, in other stacks: about −0.35 V from a cap of unknown dose, though +0.11 V without the gate's silicon overlayer (Caraveo-Frescas et al., Applied Physics Letters, 2012). No measured shift was compared for Yb.", "limits": "There is no silicon channel, gate metal or fixed charge, and the layer was put at the interface by hand. The potentials have no explicit long-range electrostatics. PET-MAD's energies favour large dipoles more than r²SCAN's do, so it probably exaggerates differences between layers. The slab's free faces can set its gap. The melt's height is fixed by an assumed volume for each oxide, which the added thickness mostly repeats.", "note": "This is one small glass. Its step scatters from glass to glass by 0.6 to 1.2 V, depending on the layer, so only the mean of many is a prediction. A state's shares are of its weight inside VASP's PAW spheres, and another division would give other shares.", "zero_of_the_shifts": "The blank only adds HfO₂ to HfO₂, which should shift nothing, yet its vacuum step lies 0.26 ± 0.05 V from that of the stack with no layer, for an unknown cause. So the zero of these shifts is unsure by about that much, and those from the blank were mostly more negative than the measured ones.", "threshold_shift_of_all_cells_V": {"mean": -0.424, "standard_error": 0.083, "cells": 128, "mean_from_the_stack_with_no_layer": -0.159}, "r2SCAN": {"vacuum_step_hafnia_less_silica_eV": -0.956, "slab_gap_eV": 4.143, "highest_filled_state_shares": {"Si": 0.01, "O": 0.96, "Hf": 0.0, "Yb": 0.02, "Gd": 0.01}, "lowest_empty_state_shares": {"Si": 0.0, "O": 0.16, "Hf": 0.62, "Yb": 0.01, "Gd": 0.21}, "threshold_shift_V": -0.005, "largest_force_left_eV_per_angstrom": 0.38, "dopants": {"Gd": {"effective_coordination_number": 5.53, "oxygen_bond_angstrom": 2.295, "share_of_its_oxygens_on_Si": 0.33, "share_of_its_oxygens_on_Hf": 0.62}, "Yb": {"effective_coordination_number": 4.86, "oxygen_bond_angstrom": 2.195, "share_of_its_oxygens_on_Si": 0.65, "share_of_its_oxygens_on_Hf": 0.35}}, "Si_O_Si_bridges": 42, "oxygens_on_one_Si": 12, "O_O_bonds": 0}, "structure_from_the_learned_potentials": {"cell_angstrom": [10.5, 10.5, 29.0], "elements": "Si O Si O O Si Si O Si O O O O Si O Si O O O O Si O Si O O Si Si Si O O O O Si O O Si O O O Si O O O Si O Si O O O O O O O Si Si O O O O O O O Si Si Si O Si O O Si O O Hf Hf Hf Hf Hf O O O Hf Hf O Hf Hf O O O O O O Hf O O O O O O Hf Hf O Hf O O O O O O Hf O O O Hf O Hf O Hf Hf O O O O O Hf O Hf O O O O O Hf Hf O Hf Hf O O O O O O O O Yb Yb O O O O O O O O O O Gd Yb Gd O Gd Yb Gd O", "tags": "11110010100100000000010111100001010100101010001010110011000111111111001122212222211122112112121211111212111212122212112122121212122112212111212211111111111111111111", "positions_angstrom": [[7.293, 4.796, 9.127], [2.741, 2.713, 11.98], [1.644, 0.201, 14.786], [0.44, 9.553, 14.973], [0.617, 8.298, 5.77], [5.634, 7.336, 8.451], [6.067, 4.153, 11.769], [6.863, 6.361, 8.901], [9.608, 8.912, 14.136], [8.092, 10.269, 7.847], [0.619, 5.64, 5.906], [4.736, 7.935, 9.682], [3.835, 1.949, 5.28], [0.667, 4.243, 6.736], [4.625, 6.351, 7.625], [8.202, 0.136, 6.252], [4.425, 3.103, 7.522], [7.179, 9.641, 5.44], [0.771, 4.534, 8.335], [8.822, 2.155, 8.481], [4.677, 1.736, 8.36], [6.275, 4.051, 10.113], [8.435, 2.931, 7.114], [2.008, 8.825, 9.912], [7.383, 4.238, 12.69], [3.878, 9.561, 12.694], [4.008, 1.977, 11.405], [1.352, 7.004, 6.366], [7.817, 1.752, 6.129], [5.42, 7.312, 5.279], [9.778, 3.491, 6.414], [9.98, 8.77, 12.555], [3.579, 0.453, 5.923], [10.211, 2.664, 11.03], [2.006, 3.444, 6.304], [3.202, 7.774, 10.284], [9.753, 10.49, 5.772], [1.272, 7.04, 8.0], [3.564, 8.179, 11.862], [5.799, 8.831, 5.845], [5.382, 2.647, 12.022], [2.869, 7.014, 5.818], [4.174, 0.37, 11.827], [7.788, 0.97, 8.895], [6.238, 1.427, 8.684], [0.658, 9.84, 6.268], [8.702, 4.766, 9.918], [2.009, 0.063, 5.713], [0.304, 6.055, 10.413], [0.725, 9.852, 7.877], [8.143, 0.738, 10.431], [7.463, 8.976, 11.756], [3.978, 0.544, 7.501], [3.627, 3.347, 6.126], [8.932, 8.366, 11.369], [0.281, 0.289, 10.412], [5.976, 8.555, 7.438], [4.214, 4.76, 5.527], [7.401, 4.099, 7.637], [5.236, 9.167, 13.523], [9.728, 8.575, 9.943], [3.96, 1.909, 9.786], [9.492, 5.455, 11.147], [1.277, 5.89, 9.158], [9.594, 1.208, 11.137], [5.206, 5.504, 11.99], [0.559, 9.493, 9.489], [10.015, 4.919, 12.586], [4.566, 9.791, 5.362], [4.319, 6.324, 6.022], [9.11, 0.978, 12.666], [2.708, 6.26, 9.916], [6.986, 4.256, 22.189], [9.573, 2.503, 23.288], [4.323, 9.505, 23.281], [10.487, 2.634, 19.488], [9.575, 9.503, 23.285], [8.426, 0.756, 23.714], [5.577, 6.004, 21.705], [2.855, 6.005, 21.9], [1.739, 4.256, 22.192], [5.445, 5.844, 19.594], [4.209, 4.132, 19.65], [8.027, 0.696, 18.391], [9.572, 6.002, 23.287], [5.617, 4.259, 23.664], [1.552, 7.756, 20.041], [1.408, 4.339, 19.97], [0.367, 7.758, 23.654], [6.745, 7.722, 20.106], [9.333, 6.482, 17.744], [1.74, 7.756, 22.184], [6.806, 0.733, 20.055], [8.425, 4.256, 23.716], [9.295, 9.366, 17.884], [0.366, 4.251, 23.662], [9.476, 7.77, 19.931], [9.494, 4.444, 19.298], [3.057, 7.766, 18.172], [2.671, 0.731, 18.306], [4.312, 7.807, 19.727], [6.988, 7.751, 22.186], [1.472, 9.286, 17.976], [2.852, 2.508, 21.904], [4.19, 0.78, 19.829], [4.074, 9.675, 17.912], [9.512, 0.735, 19.744], [0.328, 2.498, 21.706], [5.359, 2.487, 19.59], [8.107, 6.002, 21.894], [4.117, 5.991, 18.022], [5.574, 2.514, 21.705], [6.99, 0.756, 22.186], [2.852, 9.507, 21.893], [0.183, 9.469, 19.612], [5.616, 0.757, 23.653], [5.369, 2.628, 16.235], [5.344, 9.572, 19.601], [8.426, 7.749, 23.714], [6.772, 6.178, 17.937], [8.102, 2.508, 21.899], [3.176, 7.76, 23.711], [8.995, 2.452, 17.923], [4.323, 2.507, 23.29], [1.528, 0.597, 20.007], [1.737, 0.756, 22.186], [3.996, 2.259, 17.779], [3.176, 0.754, 23.712], [6.648, 6.606, 14.411], [0.325, 9.507, 21.7], [5.617, 7.756, 23.657], [7.972, 7.811, 18.546], [8.386, 4.445, 17.461], [3.176, 4.259, 23.721], [4.324, 6.006, 23.29], [0.224, 6.077, 19.552], [5.575, 9.502, 21.698], [6.449, 1.984, 17.885], [3.809, 7.765, 16.179], [6.693, 4.208, 19.997], [0.332, 6.001, 21.707], [4.036, 4.138, 15.956], [0.366, 0.751, 23.66], [8.099, 9.503, 21.904], [6.09, 7.3, 12.546], [7.164, 0.267, 13.163], [9.614, 7.403, 14.779], [8.526, 6.76, 11.586], [1.366, 2.373, 18.082], [1.465, 6.361, 17.82], [1.111, 1.537, 14.198], [6.726, 4.104, 16.22], [6.755, 9.467, 18.086], [5.66, 1.038, 15.053], [9.366, 4.568, 15.833], [8.245, 9.655, 14.513], [5.274, 5.958, 16.052], [8.48, 5.422, 14.143], [0.824, 3.064, 12.744], [2.807, 9.864, 13.885], [2.76, 4.198, 17.973], [4.427, 9.753, 15.69], [0.172, 7.827, 16.642], [2.573, 0.373, 16.119]]}, "structure_after_r2SCAN": {"cell_angstrom": [10.5, 10.5, 29.0], "elements": "Si O Si O O Si Si O Si O O O O Si O Si O O O O Si O Si O O Si Si Si O O O O Si O O Si O O O Si O O O Si O Si O O O O O O O Si Si O O O O O O O Si Si Si O Si O O Si O O Hf Hf Hf Hf Hf O O O Hf Hf O Hf Hf O O O O O O Hf O O O O O O Hf Hf O Hf O O O O O O Hf O O O Hf O Hf O Hf Hf O O O O O Hf O Hf O O O O O Hf Hf O Hf Hf O O O O O O O O Yb Yb O O O O O O O O O O Gd Yb Gd O Gd Yb Gd O", "tags": "11110010100100000000010111100001010100101010001010110011000111111111001122212222211122112112121211111212111212122212112122121212122112212111212211111111111111111111", "positions_angstrom": [[7.289, 4.787, 9.118], [2.61, 2.288, 12.082], [2.026, -0.193, 14.81], [0.916, 9.05, 14.875], [0.617, 8.298, 5.77], [5.634, 7.336, 8.451], [6.014, 4.046, 11.742], [6.863, 6.361, 8.901], [9.999, 8.526, 14.118], [8.092, 10.269, 7.847], [0.619, 5.64, 5.906], [4.784, 7.934, 9.691], [3.835, 1.949, 5.28], [0.667, 4.243, 6.736], [4.625, 6.351, 7.625], [8.202, 0.136, 6.252], [4.425, 3.103, 7.522], [7.179, 9.641, 5.44], [0.771, 4.534, 8.335], [8.822, 2.155, 8.481], [4.677, 1.736, 8.36], [6.249, 4.05, 10.093], [8.435, 2.931, 7.114], [2.125, 8.821, 9.811], [7.383, 4.093, 12.602], [4.096, 9.366, 12.501], [3.94, 1.807, 11.392], [1.352, 7.004, 6.366], [7.817, 1.752, 6.129], [5.42, 7.312, 5.279], [9.778, 3.491, 6.414], [10.284, 8.479, 12.504], [3.579, 0.453, 5.923], [10.309, 2.702, 10.977], [2.006, 3.444, 6.304], [3.241, 7.717, 10.234], [9.753, 10.49, 5.772], [1.272, 7.04, 8.0], [3.502, 8.034, 11.807], [5.799, 8.831, 5.845], [5.239, 2.623, 11.988], [2.869, 7.014, 5.818], [4.318, 0.199, 11.658], [7.788, 0.97, 8.895], [6.238, 1.427, 8.684], [0.658, 9.84, 6.268], [8.72, 4.683, 9.857], [2.009, 0.063, 5.713], [0.388, 5.931, 10.436], [0.725, 9.852, 7.877], [8.209, 0.769, 10.443], [7.792, 8.848, 11.681], [3.978, 0.544, 7.501], [3.627, 3.347, 6.126], [9.212, 8.145, 11.324], [0.339, 0.244, 10.344], [5.976, 8.555, 7.438], [4.214, 4.76, 5.527], [7.401, 4.099, 7.637], [5.5, 8.874, 13.207], [9.92, 8.434, 9.89], [3.912, 1.889, 9.769], [9.604, 5.205, 11.1], [1.314, 5.862, 9.138], [9.722, 1.24, 11.017], [5.233, 5.426, 12.069], [0.66, 9.446, 9.447], [10.081, 4.686, 12.55], [4.566, 9.791, 5.362], [4.319, 6.324, 6.022], [9.455, 0.953, 12.616], [2.769, 6.213, 9.832], [7.802, 3.57, 21.827], [10.389, 1.816, 22.925], [5.139, 8.819, 22.918], [11.234, 1.976, 19.167], [10.391, 8.816, 22.923], [9.242, 0.07, 23.351], [6.393, 5.317, 21.342], [3.671, 5.318, 21.538], [2.555, 3.57, 21.829], [6.256, 5.213, 19.243], [5.034, 3.498, 19.301], [8.821, 0.04, 18.001], [10.388, 5.315, 22.924], [6.433, 3.572, 23.302], [2.357, 7.052, 19.705], [2.151, 3.655, 19.67], [1.183, 7.071, 23.291], [7.571, 7.049, 19.736], [10.092, 5.769, 17.359], [2.556, 7.07, 21.821], [7.617, 0.088, 19.667], [9.241, 3.57, 23.353], [10.036, 8.721, 17.567], [1.182, 3.565, 23.299], [10.265, 7.08, 19.534], [10.254, 3.764, 18.914], [3.716, 7.126, 18.041], [3.464, 0.11, 18.088], [5.115, 7.168, 19.467], [7.804, 7.064, 21.823], [2.17, 8.566, 17.694], [3.668, 1.821, 21.541], [5.022, 0.128, 19.52], [4.784, 8.981, 17.633], [10.286, 0.082, 19.366], [1.144, 1.812, 21.343], [6.187, 1.854, 19.248], [8.923, 5.315, 21.531], [4.851, 5.432, 17.74], [6.39, 1.827, 21.342], [7.806, 0.069, 21.823], [3.668, 8.82, 21.53], [0.907, 8.806, 19.268], [6.432, 0.071, 23.29], [6.081, 2.108, 15.949], [6.143, 8.912, 19.259], [9.242, 7.062, 23.351], [7.516, 5.52, 17.591], [8.918, 1.821, 21.536], [3.992, 7.073, 23.348], [9.817, 1.785, 17.533], [5.139, 1.821, 22.928], [2.305, -0.119, 19.705], [2.553, 0.069, 21.824], [4.8, 1.609, 17.497], [3.992, 0.068, 23.349], [7.04, 6.465, 14.275], [1.141, 8.82, 21.338], [6.433, 7.07, 23.294], [8.746, 7.136, 18.139], [9.154, 3.746, 17.073], [3.992, 3.572, 23.358], [5.14, 5.32, 22.927], [0.953, 5.378, 19.224], [6.391, 8.815, 21.335], [7.299, 1.484, 17.51], [4.089, 7.183, 15.865], [7.497, 3.543, 19.655], [1.148, 5.314, 21.344], [4.687, 3.506, 15.67], [1.182, 0.064, 23.297], [8.915, 8.816, 21.541], [6.488, 7.053, 12.399], [7.6, -0.034, 13.126], [9.95, 6.993, 14.682], [8.675, 6.578, 11.541], [2.153, 1.704, 17.849], [2.21, 5.62, 17.568], [1.327, 1.151, 14.488], [7.433, 3.631, 15.771], [7.515, 8.818, 17.741], [6.18, 0.523, 14.79], [10.039, 3.891, 15.365], [8.716, 9.401, 14.489], [5.682, 5.45, 15.69], [8.667, 5.021, 14.102], [0.709, 2.677, 13.046], [3.169, 9.653, 13.791], [3.483, 3.557, 17.712], [4.825, 9.153, 15.41], [1.042, 7.098, 16.238], [3.105, -0.192, 16.042]]}, "run_times": ["melt and quench of 2 cells with the learned potential PET-MAD, 64 runs (164 atoms): 2,868 to 4,470 s each on 4 vCPUs (AMD EPYC, Intel Xeon).", "r²SCAN relaxation in VASP, 128 runs (164 atoms): 917 to 5,126 s each on 16 vCPUs (AMD EPYC, Intel Xeon).", "HSE06 single point in VASP, 4 runs (164 atoms): 1,371 to 2,022 s each on 16 vCPUs (AMD EPYC, Intel Xeon)."]}